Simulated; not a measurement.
{"formula": "Mn7Co", "space_group": "Im-3m", "property": "magnetocrystalline anisotropy and orbital moments", "method": {"name": "r²SCAN with spin–orbit coupling, by second variation with a local stand-in for r²SCAN's exchange–correlation kernel in the spins' response", "program": "dft", "known_error": "We haven't tested its orbital moments against measurements."}, "notes": ["These values belong to the calculated collinear order, which may well not be the real one, and another order would have others.", "Orbital moments are means over a site's atoms, within atomic spheres, in second variation, and positive where parallel to the atom's spin.", "The finest k-mesh has 343 points, with 72 empty bands and a smearing of 0.1 eV.", "The remaining notes are on the crystal's structure and ground state.", "r²SCAN puts the magnetic metals Cr, Fe and Co too low in energy beside many of their compounds, so one that has been made can seem unstable, most of all where that element is among its competing phases.", "A non-collinear magnetic order, of which none was calculated, may be lower.", "r²SCAN can give a metal moments that are too large, or that the real one lacks, and can choose the wrong order.", "r²SCAN's large moments on Mn made several metals' volumes over 5% too large in our tests."], "caution": "The crystal's structure or ground state is in some doubt; see the notes after the results.", "structure": {"cell": {"a": 6.062}, "sites": [["Mn", "6b", 0, 0.5, 0.5], ["Mn", "8c", 0.25, 0.25, 0.25], ["Co", "2a", 0, 0, 0]], "relaxed_in": "r²SCAN", "starting_structure": "a calculated one from the Alexandria database"}, "values": {"anisotropy_constant_MJ_per_m3": null, "spin_magnetisation_T": 0.59, "orbital_moments_μB": {"spins along a": {"Mn1": 0.003, "Mn2": 0.003, "Co": 0.054}}}, "ground_state": {"method": "r²SCAN", "program": "dft", "energy_above_hull_meV_per_atom": 66, "magnetic_order": "ferrimagnetic"}, "notes_on_the_results": {"notes": ["In the calculated order, spins are opposed in all of the Mn1–Mn2 pairs at 2.62 Å and in all of the Co–Mn1 pairs at 3.03 Å. An element's sites are numbered as they come in the structure. The real crystal's pattern can be another.", "Spin–orbit coupling is added to the collinear state by second variation. In r²SCAN the spin moments within atomic spheres are Mn1 −3.62, Mn2 3.69, Co 1.79 μB.", "The crystal and its order are cubic, so to second order in the coupling no direction is favoured. The fourth-order constant that is left isn't calculated. In a metal it is usually some hundredths of a MJ/m³, but can be much more where an atom has a large orbital moment.", "The remaining notes are on the crystal's structure and ground state.", "The crystal's relaxation moved far from the starting structure.", "The crystal's relaxation began in space group Fm-3m with 8 atoms in the primitive cell, and didn't keep that symmetry."]}, "run_times": {"this_property": ["r²SCAN single point with force-theorem magnetic anisotropy (8 atoms, 7×7×7 k-mesh, spin-polarised): 32 s on 4 vCPUs (AMD EPYC)."]}}